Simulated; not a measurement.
{"formula": "RbPdIrO6", "space_group": "P312", "property": "band gap", "method": {"name": "HSE06, without phonons or spin–orbit coupling", "program": "dft", "known_error": "In our one test on a magnet of a 4d or 5d metal HSE06's gap was about 2 eV wider than the measured one, and in 44 magnetic insulators of 3d metals it missed by 0.7 eV on average."}, "notes": ["The least direct gap is taken within one spin.", "HSE06 with spin–orbit coupling isn't set up here for magnets.", "Spin–orbit coupling, which is left out, may change this gap.", "An atomic sphere holds only a third to three quarters of a 4d or 5d ion's spin.", "The remaining notes are on the crystal's structure and ground state.", "Without a U, r²SCAN can turn an insulating oxide or halide with moments into a metal.", "The magnetic orders were compared without spin–orbit coupling, which is strong on Ir, and can change which is lowest.", "r²SCAN can give a metal moments that are too large, or that the real one lacks, and can choose the wrong order."], "caution": "Some of these results are doubtful; see the notes after them.", "structure": {"cell": {"a": 5.208, "c": 6.264}, "sites": [["Rb", "1a", 0, 0, 0], ["Pd", "1d", "1/3", "2/3", 0.5], ["Ir", "1f", "2/3", "1/3", 0.5], ["O", "6l", 0.3862, 0.0109, 0.6692]], "relaxed_in": "r²SCAN", "starting_structure": "a calculated one from the Alexandria database"}, "values": {"band_gap_eV": 0.71, "gap_type": "indirect", "valence_top_at": "M", "conduction_bottom_at": "Γ", "least_direct_gap_eV": 0.78, "least_direct_gap_at": "M", "band_gap_with_spin_orbit_eV": null, "sizes_of_the_largest_moments_within_atomic_spheres_μB": {"Ir": 0.69, "O": 0.26}}, "ground_state": {"method": "r²SCAN", "program": "dft", "energy_above_hull_meV_per_atom": 77, "band_gap_eV": 0.0, "band_gap_with_spin_orbit_eV": 0.0, "magnetic_order": "ferromagnetic"}, "notes_on_the_results": {"notes": ["Both edges belong to the majority spin.", "HSE06 can hold up moments and open a false gap in a compound of a 4d or 5d metal that is really a metal, as many ruthenates and molybdates are.", "The structure was relaxed as a metal's, since r²SCAN leaves it no gap.", "The remaining notes are on the crystal's structure and ground state.", "A distortion to a lower symmetry strains the crystal by up to 0.7% and shifts atoms by up to 0.02 Å, which is averaged out in the structure that is given."]}, "run_times": {"this_property": ["HSE06 single point with band energies, 3 runs (9 atoms, 90 k-points, spin-polarised): from 65 s (bands at 10 k-points) to 1.7 min (bands at 5 k-points) on 16 vCPUs (Intel Xeon), summing to 4.3 min.", "PBEsol+U single point, 6 runs (9 atoms, 3×3×3 k-mesh, spin-polarised): 9 to 12 s each on 4 vCPUs (Intel Xeon), summing to 60 s.", "PBEsol+U search for the lowest filling of the orbitals (9 atoms, 3×3×3 k-mesh, spin-polarised, light settings): 38 s on 4 vCPUs (Intel Xeon).", "Together these used 76 vCPU-minutes."]}}